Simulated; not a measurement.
{"formula": "Y2Ni15Cu2", "space_group": "R-3m", "property": "magnetic ground state among collinear orders", "method": {"name": "r²SCAN", "program": "dft", "known_error": "On metals of V to Ni other than oxides and halides in our tests, it told rightly whether a magnet has a net moment or is an antiferromagnet in 82 of 96, made strong magnets' net moments 14% too large on average, and gave moments to 13 of 22 that have no magnetic order. Its competing phases and elements may have used any of our builds. Put on one zero, their energies agreed within 0.13 meV per atom in nine of ten, but about one magnetic run in fifty ended in another state."}, "notes": ["The moments are spins alone, and a site's is that within a sphere whose radius is about 0.4 of its atom's shortest bond.", "A label such as Ni1 counts that element's sites, in the structure's order.", "Moments that are too large can reverse the polarisation's sign, as they do in iron.", "In our tests r²SCAN made most magnetic metals' net moments too large, a few by over half. A weak moment can be several times too large, and even a large one may not be real."], "caution": "Some of these results are doubtful; see the notes after them.", "values": {"magnetic_order": "ferromagnetic", "kind_of_order_is_decided_in_this_method": true, "net_moment_μB_per_formula_unit": 6.91, "magnetisation_T": 0.34, "site_moments_μB": {"Y": -0.08, "Ni1": 0.54, "Ni2": 0.57, "Ni3": 0.52}, "spin_polarisation_at_fermi_level_percent": -71, "list_of_orders": [{"order": "parallel spins", "energy_meV_per_magnetic_atom": 0}, {"order": "spins opposed in half of the Ni1–Ni2 pairs at 2.35 Å, none of the Ni1–Ni3 pairs at 2.38 Å and all of the Ni2–Ni2 pairs at 2.43 Å (0.3 μB on Ni)", "energy_meV_per_magnetic_atom": 29}, {"order": "spins opposed in none of the Ni1–Ni2 pairs at 2.35 Å, 1/3 of the Ni1–Ni3 pairs at 2.38 Å and none of the Ni2–Ni2 pairs at 2.43 Å (0.3 to 0.6 μB on only 87% of the Ni)", "energy_meV_per_magnetic_atom": 29}]}, "structure": {"cell": {"a": 8.244, "c": 11.946}, "sites": [["Y", "6c", 0, 0, 0.3425], ["Ni", "9d", 0.5, 0, 0.5], ["Ni", "18f", 0.2943, 0, 0], ["Ni", "18h", 0.167, 0.833, 0.4879], ["Cu", "6c", 0, 0, 0.0987]], "relaxed_in": "r²SCAN", "starting_structure": "a calculated one from the Alexandria database"}, "ground_state": {"method": "r²SCAN", "program": "dft", "energy_above_hull_meV_per_atom": 17}, "notes_on_the_results": {"notes": ["By their coarse meshes of k-points, the list's energies can be several meV off.", "The polarisation is averaged over about 0.1 eV, and is negative since it favours the minority spin.", "This is the lowest state found from 12 collinear starts. The list's distances and energies, per Ni, are from rougher runs with fewer k-points, on the structure relaxed from parallel spins. With the two compared states relaxed and with the full k-points, the best other state lies 27 meV per Ni higher. The list leaves out further states, from +30 up."]}}